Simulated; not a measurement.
{"kind": "a ferroelectric domain wall in a random alloy", "material": "Al₀.₅₄₆Sc₀.₄₅₄N", "phase": "wurtzite (P6₃mc), whose non-polar parent has flat hexagonal layers. That phase is assumed, and needn't be the stable one, nor switch in practice", "condition": "on its own relaxed lattice", "wall": "180° wall on (10-10), the zigzag inversion boundary IDB*", "method": "Plane-wave PAW DFT at 0 K, with no applied field and no zero-point energy, in the DFT code, whose builds are named with the runs below. The main method is r²SCAN+rVV10, on whose forces the structures were relaxed. The periodic cell has 216 sites and two walls, and is 26 Å long. It holds one random arrangement (number 3), with the guests spread evenly over the planes, and its lattice is the single domain's, relaxed in the host's shape. The wall's energy is the mean of four walls, from two cells in which the domains have changed places, so that the alloy's local preference for either domain cancels. One wall was then put at four places, 2.9 Å apart, which climbing elastic bands join, with the wall held flat, so that all the rows of atoms in one plane reverse together. A wall that moves row by row meets lower barriers. The learned potential PET-MAD proposed starts and steps. It relaxed 6 shaken copies of each single domain, 11 of each place of the wall and several starting paths for each band, and DFT tried the lowest. A copy of a single domain in which a row had reversed wasn't counted, though in a rich alloy one can be lower. The values in r²SCAN, PBEsol, LDA and HSE06 are single points on the main method's structures, stretched as each one's lattice of the pure host is, which tend to agree better than separate relaxations would. In a rich alloy the pure host's stretch leaves the other methods under stress. The DFT code's energies are on a shifted 2×2×1 k-mesh, at a cutoff of 540 eV (510 in HSE06). Its search for lower electronic states was on for each of those points, which were closed shells, without spin.", "numerical_checks": "One arrangement in a small cell is only a sample. Along one series of AlScN the wall's energy strayed from a smooth trend by up to about 20%. Barriers hold only for the cell that is named, since in AlN eight lone defects' effects on one changed by 100% of their mean size, on average, in a cell of twice the area.", "series": ["The 180° wall on (10-10), the zigzag inversion boundary IDB*, in AlN alloyed with Sc, in arrangement 3, changing the share of its Al that is replaced", "The 180° wall on (10-10), the zigzag inversion boundary IDB*, in AlN with about 46% of its Al replaced, in arrangement 3, changing the guests"], "lab_check": "No measured barrier or binding energy was found, nor any directly measured wall energy, so those are unchecked. The main method met five of six marks on walls' structure and gap, which were set beforehand. At GaN's (10-10) wall one domain's Ga layers lie 7.5 pm along c from the other's N layers, against a measured 8 ± 1 (7% less), and the wall expands by 4.7 pm, against 0 ± 4, which is the miss (1.7% of the planes' spacing; Labat et al., doi:10.1021/acsnano.5b03857). That plane is lower than (11-20), as is seen. The gap there is unchanged within 0.4%, where luminescence suggests a fall of 0.55% (arXiv:1607.04036). That met its mark only barely, so small changes of a gap shouldn't be trusted. In GaN with 31% Sc, the steps between facing columns are 2% larger for the metals, and 15% smaller for N, than those imaged in a film that its authors modelled at that share (arXiv:2312.08645).", "wall_energy_mJ_per_m2": {"r²SCAN+rVV10": 207, "r²SCAN": 202, "PBEsol": 187, "LDA": 196, "HSE06": 197}, "mean_barrier_of_the_three_steps_in_both_directions_mJ_per_m2": {"r²SCAN+rVV10": 214, "r²SCAN": 216, "PBEsol": 190, "LDA": 200, "HSE06": 211}, "agreement": "The methods agree on the sign of the wall's energy, and span 10% of the largest value. The methods agree on the sign of the mean barrier to one step of the wall, and span 12% of the largest value.", "frame": "The wall lies in the xy plane, with the domain A above it and B below, and a step moves it upwards, so that B grows. From the non-polar parent, A's cations are shifted against its anions towards +x, and B's towards −x, and at a 90° wall both towards +z as well. A row is a line of atoms along x.", "steps": [{"band": 1, "cations_in_the_rows_that_reverse": {"Sc": 5, "Al": 7}, "barrier_upwards_and_downwards_eV": {"r²SCAN+rVV10": [1.442, 1.204], "r²SCAN": [1.448, 1.217], "PBEsol": [1.284, 1.074], "LDA": [1.343, 1.119], "HSE06": [1.4, 1.181]}}, {"band": 2, "cations_in_the_rows_that_reverse": {"Sc": 5, "Al": 7}, "barrier_upwards_and_downwards_eV": {"r²SCAN+rVV10": [1.402, 1.85], "r²SCAN": [1.42, 1.86], "PBEsol": [1.232, 1.634], "LDA": [1.278, 1.689], "HSE06": [1.377, 1.83]}}, {"band": 3, "cations_in_the_rows_that_reverse": {"Al": 6, "Sc": 6}, "barrier_upwards_and_downwards_eV": {"r²SCAN+rVV10": [0.825, 1.172], "r²SCAN": [0.84, 1.191], "PBEsol": [0.764, 1.066], "LDA": [0.772, 1.097], "HSE06": [0.818, 1.168]}}], "in_r²SCAN+rVV10": {"lattice_Å": {"a": 3.339, "c": 4.916}, "shift_between_the_domains_as_a_share_of_the_pure_host's": 0.767, "wall's_area_in_the_cell_Å2": 98.5, "pure_host's_wall_energy_mJ_per_m2": 257, "bonds_and_charges": {"about": "An ion's neighbours are the counter-ions within 1.27 times the mean of its three shortest bonds.", "in_a_single_domain": {"Sc": {"ions_by_number_of_neighbours": {"4": 38, "5": 11}, "shortest_mean_longest_bond_Å": [2.003, 2.113, 2.66], "least_and_most_Bader_charge": [1.86, 1.92]}, "N": {"least_and_most_Bader_charge": [-2.5, -1.81]}, "Al": {"ions_by_number_of_neighbours": {"4": 59}, "shortest_mean_longest_bond_Å": [1.845, 1.916, 2.017], "least_and_most_Bader_charge": [2.48, 2.5]}}, "within_2.9_Å_of_the_walls": {"Sc": {"ions_by_number_of_neighbours": {"4": 17, "5": 4}, "shortest_mean_longest_bond_Å": [1.996, 2.102, 2.622], "least_and_most_Bader_charge": [1.86, 1.91]}, "N": {"least_and_most_Bader_charge": [-2.49, -1.98]}, "Al": {"ions_by_number_of_neighbours": {"4": 27}, "shortest_mean_longest_bond_Å": [1.837, 1.914, 2.027], "least_and_most_Bader_charge": [2.48, 2.5]}}}}, "gap_on_the_k-mesh,_which_misses_Γ,_in_a_single_domain_and_with_the_walls_eV": {"r²SCAN+rVV10": [3.64, 3.51], "HSE06": [4.54, 4.4]}, "structure_in_r²SCAN+rVV10": {"about": "The atoms within 2.9 Å of the plane where the domains were joined, in Å.", "cell": [[9.831, 0.0, 0.0], [0.0, 10.016, 0.0], [-0.061, 1.456, 26.048]], "atoms": ["Sc -0.184 6.565 -1.942", "N 2.607 6.701 -1.860", "Sc -0.116 0.152 -1.983", "N 2.605 -0.160 -2.030", "Al -0.404 3.366 -1.863", "N 2.778 3.512 -1.865", "Al 4.559 6.752 -1.898", "N 7.569 6.498 -2.042", "Al 4.552 -0.128 -1.919", "N 7.633 0.216 -1.836", "Sc 4.810 3.445 -1.901", "N 7.463 3.349 -1.767", "Al 2.135 8.358 -0.999", "N 0.167 8.374 -1.022", "Sc 2.484 1.684 -0.959", "N 0.367 1.877 -1.080", "Al 2.189 5.000 -0.963", "N 0.258 4.852 -0.946", "Sc 7.212 8.349 -1.062", "N 5.053 8.342 -0.957", "Al 6.986 1.702 -0.952", "N 4.970 1.496 -0.950", "Al 7.032 5.040 -0.995", "N 5.111 5.246 -0.943", "Sc 0.154 8.418 1.023", "N 2.307 8.529 0.905", "Sc 0.214 1.728 0.959", "N 2.323 1.640 1.124", "Al 0.326 4.950 0.932", "N 2.264 4.890 0.946", "Al 5.220 8.377 0.964", "N 7.186 8.366 0.970", "Al 5.148 1.668 0.955", "N 7.095 1.834 0.913", "Al 5.194 5.030 0.925", "N 7.092 4.898 0.870", "Al 2.798 10.045 1.966", "N -0.254 10.120 2.151", "Al 2.789 3.303 1.852", "N -0.311 3.472 1.828", "Sc 2.739 6.717 1.850", "N -0.173 6.544 1.783", "Sc 7.502 10.123 1.977", "N 4.753 10.031 1.950", "Al 7.642 3.401 1.822", "N 4.666 3.356 1.678", "Sc 7.521 6.572 1.913", "N 4.901 6.705 1.928"]}, "run_times": ["r²SCAN+rVV10 relaxation of the unit cell, with starts or steps proposed by the learned potential PET-MAD, and its Berry phases (4 atoms): 26 s on 8 vCPUs (AMD EPYC).", "r²SCAN+rVV10 relaxations and elastic bands of a clean wall in the DFT code, with starts or steps proposed by the learned potential PET-MAD (36 atoms): 259 s on 8 vCPUs (AMD EPYC).", "r²SCAN+rVV10 single points, with a search for lower electronic states (36 atoms): 39 s on 8 vCPUs (AMD EPYC).", "r²SCAN+rVV10 relaxations of the alloy's two single domains, in the DFT code, with starts or steps proposed by the learned potential PET-MAD (216 atoms): 591 s on 16 vCPUs (AMD EPYC).", "r²SCAN+rVV10 relaxations of the alloy with the wall at one place, in the DFT code, with starts or steps proposed by the learned potential PET-MAD, 5 runs (216 atoms): 205 to 624 s each on 16 vCPUs (AMD EPYC).", "r²SCAN+rVV10 elastic bands of one step of the wall, in the DFT code, with starts or steps proposed by the learned potential PET-MAD, 3 runs (216 atoms): 1,487 to 1,999 s each on 16 vCPUs (AMD EPYC).", "r²SCAN+rVV10 single points, with a search for lower electronic states (216 atoms): 1,743 s on 16 vCPUs (AMD EPYC).", "r²SCAN relaxation of the unit cell, with starts or steps proposed by the learned potential PET-MAD, and its Berry phases (4 atoms): 22 s on 8 vCPUs (AMD EPYC).", "r²SCAN single points, with a search for lower electronic states (216 atoms): 1,270 s on 16 vCPUs (AMD EPYC).", "PBEsol relaxation of the unit cell, with starts or steps proposed by the learned potential PET-MAD, and its Berry phases (4 atoms): 20 s on 8 vCPUs (AMD EPYC).", "PBEsol single points, with a search for lower electronic states (216 atoms): 476 s on 16 vCPUs (AMD EPYC).", "LDA relaxation of the unit cell, with starts or steps proposed by the learned potential PET-MAD, and its Berry phases (4 atoms): 17 s on 8 vCPUs (AMD EPYC).", "LDA single points, with a search for lower electronic states (216 atoms): 355 s on 16 vCPUs (AMD EPYC).", "HSE06 relaxation of the unit cell, with starts or steps proposed by the learned potential PET-MAD (4 atoms): 19 s on 8 vCPUs (AMD EPYC).", "HSE06 single points, with a search for lower electronic states (216 atoms): 168 s on one H200."]}